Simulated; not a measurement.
{"formula": "Fe6PdPt5", "space_group": "Immm", "property": "relaxed structure and formation energy", "method": {"name": "r²SCAN", "program": "our DFT code", "known_error": "On magnetic metals in our tests, it missed measured formation enthalpies by 0.08 eV per atom and volumes by 2% on average. Its competing phases and elements may have used any of our builds. Put on one zero, their energies agreed within 0.13 meV per atom in nine of ten, but about one magnetic run in fifty ended in another state."}, "notes": ["A learned potential took the relaxation's first steps, and DFT finished it. No distortion of lower symmetry was looked for, except any that an order of spins or orbitals brings, so the crystal may be unstable against one.", "The values with spin–orbit coupling rest on a further run, with no atom moved and the spins started along c. All the others leave it out. In our tests on six compounds, our DFT code and VASP differed by 0.01 eV per atom on average in the coupling's effect on the formation energy.", "The hull is built from a list of measured and predicted phases of these elements, in the same method. Most of those were relaxed by a learned potential and then loosely by DFT, which in a few left the potential's cell as it was.", "In our tests the cohesive energies of 22 transition metals missed by 0.4 eV per atom on average, and a compound carries its elements' errors in proportion.", "The states at the Fermi level are averaged over about 0.1 eV.", "A label such as Fe1 counts that element's sites, in the structure's order.", "The formation energy is relative to ferromagnetic bcc Fe, fcc Pd (ferromagnetic in r²SCAN, unlike the real metal; the moments lower that metal by about 10 meV per Pd atom) and fcc Pt.", "Our list of phases has no other structure of this formula, so none was compared.", "r²SCAN puts the magnetic metals Cr, Fe and Co too low in energy beside many of their compounds, so one that has been made can seem unstable, most of all where that element is among its competing phases. In our tests, the formation energies of CoSb, Co₂P, Zr₂Co, HfCo₂, FeGe, FeSi and Cr₃Si lay about 0.1 to 0.2 eV per atom above measured ones, but those of Pt's alloys with Cr or Fe (CrPt₃, FePt, FePt₃ and Fe₃Pt) lay about as far below.", "r²SCAN can give a metal moments that are too large, or that the real one lacks, and can choose the wrong order."], "structure": {"cell": {"a": 3.863, "b": 7.441, "c": 11.582}, "sites": [["Fe", "4g", 0, 0.2504, 0], ["Fe", "8l", 0, 0.2497, 0.333], ["Pd", "2b", 0, 0.5, 0.5], ["Pt", "2c", 0.5, 0.5, 0], ["Pt", "4i", 0, 0, 0.1651], ["Pt", "4j", 0.5, 0, 0.3327]], "relaxed_in": "r²SCAN", "before_relaxation": {"source": "a calculated one from the Alexandria database", "space_group": "Immm", "cell": {"a": 3.872, "b": 7.523, "c": 11.554}, "sites": [["Fe", "4g", 0, 0.2504, 0], ["Fe", "8l", 0, 0.2498, 0.3328], ["Pd", "2b", 0, 0.5, 0.5], ["Pt", "2c", 0.5, 0.5, 0], ["Pt", "4i", 0, 0, 0.1655], ["Pt", "4j", 0.5, 0, 0.3329]]}}, "values": {"formation_energy_eV_per_atom": -0.307, "energy_above_hull_meV_per_atom": 1, "cohesive_energy_eV_per_atom": 5.35, "band_gap_eV": 0.0, "states_at_fermi_level_per_eV_per_atom": 0.62, "unenhanced_sommerfeld_coefficient_mJ_per_K2_per_mol_of_atoms": 1.47, "density_g_per_cm3": 14.14, "volume_Å3_per_atom": 13.87, "magnetic_order": "ferromagnetic", "kind_of_order_is_decided_in_this_method": true, "net_moment_μB_per_formula_unit": 21.34, "formation_energy_with_spin_orbit_eV_per_atom": -0.295, "band_gap_with_spin_orbit_eV": 0.0, "states_at_fermi_level_with_spin_orbit_per_eV_per_atom": 0.63, "dimensions_of_bonding": 3, "is_polar": false, "nearest_neighbours_Å": {"Fe–Pt": 2.67, "Fe–Pd": 2.68}, "neighbours": {"Fe1": "6 Pt (2 at 2.67 and 4 at 2.68 Å), 2 Pd at 2.68 Å and 4 Fe at 2.73 Å [cuboctahedron]", "Fe2": "7 Pt (1 at 2.67, 5 at 2.68 and 1 at 2.69 Å), 1 Pd at 2.69 Å and 4 Fe (2 at 2.72 and 2 at 2.73 Å) [cuboctahedron]", "Pd": "8 Fe (4 at 2.68 and 4 at 2.69 Å) and 4 Pt at 2.72 Å [cuboctahedron]", "Pt1": "8 Fe at 2.68 Å and 4 Pt at 2.74 Å [cuboctahedron]", "Pt2": "8 Fe (2 at 2.67, 4 at 2.68 and 2 at 2.69 Å), 2 Pd at 2.72 Å and 2 Pt at 2.74 Å [cuboctahedron]", "Pt3": "8 Fe (2 at 2.67 and 6 at 2.68 Å) and 4 Pt at 2.74 Å [cuboctahedron]"}, "shortest_distances_of_other_pairs_Å": {"Pd–Pd": 3.86}, "lowest_mixture_of_other_formulas": [{"formula": "FePt", "space_group": "P4/mmm", "share_of_atoms": 0.667, "formation_energy_eV_per_atom": -0.341, "structure_is_from": "the Materials Project"}, {"formula": "Fe2PdPt", "space_group": "Cmmm", "share_of_atoms": 0.333, "formation_energy_eV_per_atom": -0.242, "structure_is_from": "Alexandria"}], "energy_above_that_mixture_meV_per_atom": 1}, "notes_on_the_results": {"notes": ["The relaxed crystal is itself among the listed phases, one from Alexandria."]}, "run_times": {"relaxation_and_ground_state": ["The learned potential PET-OMat, first guess at the structure, which DFT may not use (12 atoms): 8 s on 4 vCPUs (AMD EPYC).", "Our DFT code, r²SCAN single point, 7 runs (12 atoms): from 15 s (48 k-points, spin-polarised) to 37 s (189 k-points, spin-polarised, light settings) on 4 vCPUs (AMD EPYC), summing to 2.9 min.", "Our DFT code, r²SCAN single point, 19 runs (spin-polarised): from 12 s (12 atoms, 288 k-points, light settings) to 61 s (48 atoms, 72 k-points, light settings) on 16 vCPUs, summing to 8.9 min.", "Our DFT code, r²SCAN relaxation, 4 runs (spin-polarised): from 27 s (12 atoms, 288 k-points, 5 steps) to 50 s (24 atoms, 120 k-points, 7 steps) on 16 vCPUs, summing to 2.6 min.", "Our DFT code, r²SCAN single point (24 atoms, 144 k-points, spin-polarised, light settings): 71 s on 16 vCPUs (AMD EPYC).", "Our DFT code, r²SCAN single point with band energies (12 atoms, 540 k-points, bands at 192 k-points, spin-polarised): 35 s on 16 vCPUs (AMD EPYC).", "Our DFT code, r²SCAN single point with density of states (12 atoms, 135 k-points, 1,080-point k-mesh for the density of states, spin-polarised): 22 s on 16 vCPUs (AMD EPYC).", "Our DFT code, r²SCAN+SOC single point with density of states (12 atoms, 135 k-points, 1,080-point k-mesh for the density of states): 63 s on 16 vCPUs (AMD EPYC).", "Together these used 4.1 vCPU-hours."]}}